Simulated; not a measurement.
{"formula": "PrScO3", "space_group": "Pnma", "property": "relaxed structure and ground state", "method": {"name": "BLYP", "program": "our DFT code", "in_general": "The crystal is relaxed with density functional theory in our DFT code, a plane-wave PAW code, using BLYP, a GGA functional, with spin. DFT starts from a learned potential's guess (PET-MAD or PET-OMat) where that lies near the starting structure, and from the starting structure too where the guess goes far. A few collinear magnetic orders are tried wherever a moment survives, and the relaxation keeps the starting symmetry unless such an order lowers it. All this is at 0 K, for perfectly ordered crystals, without zero-point energy, spin–orbit coupling, a Hubbard U or long-range dispersion forces.", "caveats": ["Holding 4f in the core can leave false steps in formation energy against La and Lu, which keep it in the valence. We haven't measured them in BLYP. A frozen 4f shell overstates the lanthanides' contraction. In our r²SCAN tests against measured cells, insulators' volumes were typically 2% too large with Pr or Nd and 1 to 2% too small with Dy to Tm, against 0.5% too large with Y, La or Lu.", "Our PAW files hold the 4f electrons of Pr in the core, as those of a trivalent ion, so its 4f moments and levels are left out unless a method treats that shell by name."]}, "notes": ["Pr is calculated as trivalent, with its 4f electrons held in the core, so their moment and levels are left out. Its PAW file is pslibrary's, regenerated by Quantum ESPRESSO 7.5's atomic code with an added f projector that was set by agreement with VASP.", "Holding 4f in the core can leave false steps in formation energy against La and Lu, which keep it in the valence. We haven't measured them in BLYP. A frozen 4f shell overstates the lanthanides' contraction. In our r²SCAN tests against measured cells, insulators' volumes were typically 2% too large with Pr or Nd and 1 to 2% too small with Dy to Tm, against 0.5% too large with Y, La or Lu."], "structure": {"cell": {"a": 5.909, "b": 8.194, "c": 5.696}, "sites": [["Pr", "4c", 0.0544, 0.25, 0.485], ["Sc", "4a", 0, 0, 0], ["O", "4c", 0.4608, 0.25, 0.606], ["O", "8d", 0.2019, 0.5563, 0.7015]], "relaxed_in": "BLYP", "starting_structure": "a measured one from the Crystallography Open Database", "before_relaxation": {"space_group": "Pnma", "cell": {"a": 5.78, "b": 8.025, "c": 5.608}, "sites": [["Pr", "4c", 0.0507, 0.25, 0.4879], ["Sc", "4a", 0, 0, 0], ["O", "4c", 0.4605, 0.25, 0.6052], ["O", "8d", 0.1992, 0.5555, 0.6977]]}}, "values": {"volume_Å3_per_atom": 13.79, "density_g_per_cm3": 5.63, "formation_energy_eV_per_atom": -3.581, "band_gap_eV": 4.25, "least_direct_gap_eV": 4.25, "magnetic_order_without_4f_moments": "none"}, "measured": ["Measured at 298 K: a = 5.780 Å, b = 8.025 Å and c = 5.608 Å (Gesing et al., Zeitschrift für Kristallographie - New Crystal Structures 224, 365, 2009; COD 8103032). The relaxed volume is 6.0% larger. In the measured cell, the relaxed fractional coordinates put every atom within 0.03 Å of its measured place."], "notes_on_the_results": {"notes": ["Relaxed PrScO₃: space group Pnma, 20 atoms in the primitive cell, 13.79 Å³ per atom, 5.63 g/cm³", "Neighbours: Pr has 8 O at 2.39 to 2.93 Å [1 more O at 3.41 Å]. Sc has 6 O (2 at 2.13 and 4 at 2.15 Å) [ScO₆ octahedron]. O1 has 2 Sc at 2.15 Å (145° apart) and 2 Pr at 2.39 and 2.50 Å. O2 has 2 Sc at 2.13 and 2.15 Å (147° apart) and 3 Pr (1 at 2.44, 1 at 2.68 and 1 at 2.93 Å). The shortest Pr–Sc distance is 3.34 Å and Pr–Pr 3.99 Å.", "Formation energy: −3.581 eV per atom, from double hcp Pr (space group P6_3/mmc), hcp Sc (space group P6_3/mmc) and O₂ molecules.", "Magnetism: no moments survive from a start with parallel spins. Pr's 4f moment is left out, since its 4f electrons are held in the core.", "Band gap (BLYP): 4.25 eV, direct, at Γ."]}, "run_times": {"this_calculation": ["Our DFT code, BLYP single point, 2 runs (20 atoms): 22 s (150 k-points) and 24 s (36 k-points, spin-polarised) on 4 vCPUs (Intel Xeon).", "Our DFT code, BLYP relaxation (20 atoms, 36 k-points, 9 steps): 82 s on 4 vCPUs (Intel Xeon).", "Our DFT code, BLYP single point with band energies (20 atoms, 36 k-points, bands at 72 k-points): 11 s on 16 vCPUs (Intel Xeon).", "Our DFT code, BLYP single point with band energies (20 atoms, 36 k-points, bands at 4 k-points): 10 s on 4 vCPUs (Intel Xeon).", "Together these used 12 vCPU-minutes."]}}